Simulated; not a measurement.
{"formula": "Ba3CoSb2O9", "space_group": "P6_3/mmc", "property": "phonon spectrum", "method": {"name": "harmonic phonons by finite displacements in r²SCAN+U", "program": "The DFT code for the forces and phonopy 4.13 for the interpolation, with our own scripts for the force constants and sums", "known_error": "In our tests of r²SCAN on magnetic insulators, mostly with a U, the highest optical frequency at Γ, without any longitudinal shift, was typically 1% from the measured one and at worst 35% (17 crystals), and the entropy, which lacks the spins' part, up to 22% too low (4)."}, "notes": ["The force constants are from frozen waves at 6 distinct wavevectors, on a superlattice that is at least 11 Å across.", "Its magnetic state has less symmetry than its space group, as has any distortion that comes with it, which can split modes, and where it makes two kinds of one named point, the softer is listed.", "The LO–TO splitting is from Born charges and ε∞ found by perturbation theory with PBEsol+U, on the crystal as relaxed in PBEsol+U, with a U of 3.32 eV on Co, so the longitudinal modes and the highest frequency are less sure than the rest.", "The sums over the modes are given whether or not the crystal survives to each temperature, and leave out anharmonicity, thermal expansion and the spins' part.", "An instability between the calculated wavevectors could be missed, as could a weak one to a uniform strain.", "The Debye temperature is that of a Debye spectrum with the same mean frequency, and can lie far from the usual one, which rests on the sound waves.", "The dispersion's lines are in the reciprocal axes of the conventional cell, and run from Γ up to the wave that doubles the primitive cell. A point with * is interpolated, which is least sure for the lowest branches, and can make a real mode imaginary. At ζ = 0 the longitudinal modes have their shift for that direction. The moments make some equivalent directions unlike. Each line is only one of those, and its indices don't say which.", "The values leave out spin–orbit coupling.", "The remaining notes are on the crystal's structure and ground state.", "In our tests on oxides, the gap in r²SCAN with a U missed measured ones by 0.5 eV on average, and was about as often too wide as too narrow.", "r²SCAN+U can choose the wrong magnetic order, or give one to a crystal that really has none."], "values": {"has_imaginary_modes": false, "highest_frequency_cm-1": 757, "optical_frequencies_at_gamma_cm-1": [39, 40, 47, 49, 49, 53, 53, 81, 90, 91, 96, 96, 98, 102, 102, 104, 104, 107, 107, 112, 112, 113, 116, 116, 119, 119, 128, 142, 164, 165, 173, 181, 187, 188, 200, 201, 206, 206, 210, 210, 212, 228, 234, 234, 235, 267, 268, 275, 275, 281, 290, 299, 302, 303, 308, 308, 363, 385, 385, 386, 387, 387, 400, 414, 414, 416, 416, 488, 488, 489, 489, 505, 582, 612, 612, 620, 621, 622, 623, 656, 656, 657, 658, 703, 738, 751, 756], "frequencies_at_zone_boundary_cm-1": {"A": [28, 28, 28, 28, 52, 52, 52, 52, 64, 64, 75, 75, 86, 86, 95, 95, 103, 103, 103, 103, 107, 107, 107, 107, 120, 120, 120, 120, 132, 132, 158, 158, 175, 175, 175, 175, 201, 201, 202, 202, 209, 209, 226, 226, 226, 226, 232, 232, 270, 270, 270, 270, 291, 291, 306, 306, 306, 306, 370, 370, 386, 386, 386, 386, 396, 396, 415, 415, 415, 415, 488, 488, 488, 488, 582, 582, 612, 612, 622, 622, 622, 622, 657, 657, 657, 657, 736, 736, 754, 754], "M": [61, 69, 70, 70, 75, 77, 77, 78, 84, 84, 86, 88, 94, 95, 96, 100, 104, 113, 116, 117, 117, 120, 129, 134, 138, 142, 147, 148, 161, 163, 163, 167, 176, 187, 191, 197, 197, 199, 207, 210, 228, 230, 233, 238, 241, 243, 251, 253, 260, 262, 265, 266, 272, 283, 286, 300, 316, 323, 330, 345, 366, 370, 391, 394, 415, 420, 446, 448, 448, 450, 479, 484, 485, 496, 538, 540, 598, 598, 620, 622, 657, 658, 660, 663, 684, 704, 706, 726, 750, 757], "L": [68, 68, 69, 69, 74, 74, 78, 78, 84, 84, 86, 86, 92, 92, 103, 103, 105, 105, 106, 106, 128, 128, 133, 133, 149, 149, 150, 150, 155, 155, 164, 164, 173, 173, 195, 195, 199, 199, 211, 211, 231, 231, 232, 232, 242, 242, 254, 254, 258, 258, 263, 263, 289, 289, 294, 294, 302, 302, 354, 354, 360, 360, 393, 393, 418, 418, 448, 448, 449, 449, 485, 485, 487, 487, 540, 540, 598, 598, 621, 621, 658, 658, 661, 661, 690, 690, 719, 719, 754, 754]}, "dispersion_cm-1": {"(ζ, 0, 0)": {"ζ = 0": [0, 0, 0, 39, 40, 47, 49, 49, 53, 53, 81, 90, 91, 96, 96, 98, 102, 102, 104, 106, 107, 107, 112, 112, 113, 116, 116, 119, 128, 143, 150, 164, 165, 173, 181, 188, 191, 200, 201, 206, 206, 210, 212, 228, 234, 234, 235, 239, 267, 268, 275, 281, 290, 297, 299, 302, 303, 308, 308, 363, 385, 385, 386, 387, 400, 414, 414, 416, 416, 429, 488, 488, 489, 501, 505, 582, 612, 612, 620, 621, 622, 623, 656, 657, 658, 703, 717, 738, 751, 756], "ζ = 1/4*": [39, 45, 57, 65, 72, 72, 73, 76, 79, 83, 86, 94, 94, 98, 98, 98, 102, 102, 104, 105, 106, 112, 121, 121, 122, 124, 140, 141, 142, 145, 153, 159, 177, 180, 186, 189, 200, 201, 208, 209, 209, 216, 226, 232, 235, 235, 243, 248, 260, 271, 273, 274, 280, 280, 296, 306, 310, 318, 318, 355, 356, 379, 388, 390, 414, 419, 426, 432, 436, 439, 486, 488, 493, 512, 519, 533, 607, 607, 621, 622, 639, 642, 657, 658, 685, 699, 717, 726, 750, 756], "ζ = 1/2": [61, 69, 70, 70, 75, 77, 77, 78, 84, 84, 86, 88, 94, 95, 96, 100, 104, 113, 116, 117, 117, 120, 129, 134, 138, 142, 147, 148, 161, 163, 163, 167, 176, 187, 191, 197, 197, 199, 207, 210, 228, 230, 233, 238, 241, 243, 251, 253, 260, 262, 265, 266, 272, 283, 286, 300, 316, 323, 330, 345, 366, 370, 391, 394, 415, 420, 446, 448, 448, 450, 479, 484, 485, 496, 538, 540, 598, 598, 620, 622, 657, 658, 660, 663, 684, 704, 706, 726, 750, 757]}, "(ζ, ζ, 0)": {"ζ = 0": [0, 0, 0, 39, 40, 47, 49, 49, 53, 53, 81, 90, 91, 96, 96, 98, 102, 102, 104, 106, 107, 107, 112, 112, 113, 116, 116, 119, 128, 143, 150, 164, 165, 173, 181, 188, 191, 200, 201, 206, 206, 210, 212, 228, 234, 234, 235, 239, 267, 268, 275, 281, 290, 297, 299, 302, 303, 308, 308, 363, 385, 385, 386, 387, 400, 414, 414, 416, 416, 429, 488, 488, 489, 501, 505, 582, 612, 612, 620, 621, 622, 623, 656, 657, 658, 703, 717, 738, 751, 756], "ζ = 1/3*": [68, 68, 73, 76, 76, 79, 80, 82, 82, 84, 91, 91, 99, 99, 101, 102, 112, 112, 121, 121, 127, 128, 138, 138, 145, 145, 148, 148, 155, 157, 159, 169, 169, 169, 190, 190, 206, 207, 221, 221, 232, 232, 232, 233, 234, 239, 254, 254, 263, 270, 270, 270, 272, 272, 297, 306, 316, 316, 333, 333, 362, 362, 406, 406, 421, 426, 444, 445, 448, 448, 482, 482, 482, 484, 543, 543, 595, 595, 640, 640, 641, 641, 660, 660, 697, 697, 718, 718, 749, 755], "ζ = 1/2": [61, 69, 70, 70, 75, 77, 77, 78, 84, 84, 86, 88, 94, 95, 96, 100, 104, 113, 116, 117, 117, 120, 129, 134, 138, 142, 147, 148, 161, 163, 163, 167, 176, 187, 191, 197, 197, 199, 207, 210, 228, 230, 233, 238, 241, 243, 251, 253, 260, 262, 265, 266, 272, 283, 286, 300, 316, 323, 330, 345, 366, 370, 391, 394, 415, 420, 446, 448, 448, 450, 479, 484, 485, 496, 538, 540, 598, 598, 620, 622, 657, 658, 660, 663, 684, 704, 706, 726, 750, 757]}, "(0, 0, ζ)": {"ζ = 0": [0, 0, 0, 39, 40, 47, 49, 49, 53, 53, 81, 90, 91, 96, 98, 102, 102, 104, 104, 107, 107, 112, 112, 113, 116, 116, 119, 119, 128, 128, 143, 164, 165, 173, 181, 187, 188, 200, 201, 206, 206, 210, 210, 228, 230, 234, 234, 235, 267, 268, 275, 275, 281, 299, 302, 303, 308, 308, 363, 377, 385, 385, 386, 387, 387, 400, 414, 414, 416, 416, 488, 488, 489, 489, 577, 582, 612, 612, 620, 621, 622, 623, 656, 656, 657, 658, 728, 738, 751, 756], "ζ = 1/4*": [13, 13, 33, 42, 42, 44, 45, 55, 55, 56, 82, 88, 89, 92, 97, 98, 102, 102, 105, 105, 106, 106, 109, 109, 119, 119, 119, 119, 129, 137, 142, 167, 168, 169, 183, 184, 191, 200, 201, 203, 203, 217, 217, 224, 229, 232, 232, 234, 268, 268, 273, 273, 284, 296, 304, 304, 307, 308, 365, 375, 385, 385, 387, 387, 390, 399, 414, 414, 416, 416, 488, 488, 489, 489, 579, 582, 612, 612, 621, 621, 622, 623, 656, 657, 657, 657, 731, 738, 752, 756], "ζ = 1/2": [28, 28, 28, 28, 52, 52, 52, 52, 64, 64, 75, 75, 86, 86, 95, 95, 103, 103, 103, 103, 107, 107, 107, 107, 120, 120, 120, 120, 132, 132, 158, 158, 175, 175, 175, 175, 201, 201, 202, 202, 209, 209, 226, 226, 226, 226, 232, 232, 270, 270, 270, 270, 291, 291, 306, 306, 306, 306, 370, 370, 386, 386, 386, 386, 396, 396, 415, 415, 415, 415, 488, 488, 488, 488, 582, 582, 612, 612, 622, 622, 622, 622, 657, 657, 657, 657, 736, 736, 754, 754]}}, "density_of_states": {"bin_width_cm-1": 40, "percent_of_modes": [0, 9, 15, 10, 7, 11, 7, 6, 3, 4, 4, 3, 4, 2, 1, 4, 4, 3, 3]}, "mean_frequency_cm-1": 298, "mean_frequency_by_element_cm-1": {"Ba": 97, "Co": 197, "Sb": 243, "O": 389}, "debye_temperature_of_the_mean_frequency_K": 573, "widest_gap_cm-1": 29, "branch_groups": [{"branches": 70, "range_cm-1": [0, 450], "kinetic_energy_percent": {"O": 51, "Ba": 26, "Sb": 15}}, {"branches": 6, "range_cm-1": [479, 583], "kinetic_energy_percent": {"O": 92}}, {"branches": 2, "range_cm-1": [595, 612], "kinetic_energy_percent": {"O": 98}}, {"branches": 10, "range_cm-1": [620, 738], "kinetic_energy_percent": {"O": 93}}, {"branches": 2, "range_cm-1": [749, 757], "kinetic_energy_percent": {"O": 94}}], "zero_point_energy_meV_per_atom": 55.5, "vibrational_free_energy_meV_per_atom": {"50 K": 55, "100 K": 53, "200 K": 39, "298 K": 18, "600 K": -87, "1000 K": -282}, "vibrational_entropy_J_per_K_mol_atoms": {"50 K": 2.4, "100 K": 7.7, "200 K": 17.4, "298 K": 24.9, "600 K": 40.4, "1000 K": 52.7}, "isochoric_heat_capacity_J_per_K_mol_atoms": {"50 K": 4.9, "100 K": 10.7, "200 K": 17.2, "298 K": 20.3, "600 K": 23.5, "1000 K": 24.4}, "isochoric_specific_heat_at_298_K_J_per_g_K": 0.355, "mean_on_site_force_constant_N_per_m": {"Ba": 89, "Co": 146, "Sb": 613, "O": 179}, "rms_displacement_along_one_axis_at_298_K_Å": {"Ba": 0.088, "Co": 0.071, "Sb": 0.062, "O": 0.102}, "rms_displacement_along_one_axis_at_0_K_Å": {"Ba": 0.038, "Co": 0.04, "Sb": 0.03, "O": 0.062}, "rms_displacement_by_axis_at_298_K_Å": {"Ba": {"c": 0.094, "perpendicular to c": 0.084}, "Co": {"c": 0.072, "perpendicular to c": 0.071}, "Sb": {"c": 0.059, "perpendicular to c": 0.064}, "O": {"c": 0.1, "perpendicular to c": 0.102}}}, "structure": {"cell": {"a": 5.868, "c": 14.514}, "sites": [["Ba", "2b", 0, 0, 0.25], ["Ba", "4f", "1/3", "2/3", 0.0877], ["Co", "2a", 0, 0, 0], ["Sb", "4f", "1/3", "2/3", 0.6518], ["O", "6h", 0.5186, 0.0372, 0.25], ["O", "12k", 0.1696, 0.3392, 0.5844]], "relaxed_in": "r²SCAN+U (U = 2.3 eV on Co)", "starting_structure": "a measured one from the Crystallography Open Database"}, "ground_state": {"method": "r²SCAN+U", "program": "dft", "energy_above_hull_meV_per_atom": 0, "magnetic_order": "antiferromagnetic"}, "notes_on_the_results": {"notes": ["The optical frequencies at Γ are without the shift of the longitudinal modes, which takes none above the highest.", "The zone's boundary is listed only where a wave doubles the cell. The softest mode there has 48% of its kinetic energy on Ba, 26% on Sb and 18% on O, and moves the atoms mostly perpendicular to c.", "The forces are those of its calculated antiferromagnetic order at 0 K."]}, "run_times": {"this_property": ["r²SCAN+U single point, 123 runs (spin-polarised): from 58 s (60 atoms, 32 k-points) to 5.5 min (120 atoms, 16 k-points) on 16 vCPUs (AMD EPYC), summing to 6.2 h.", "PBEsol+U single point, 3 runs (60 atoms, spin-polarised): from 17 s (12 k-points) to 35 s (48 k-points) on 16 vCPUs (AMD EPYC), summing to 71 s.", "PBEsol+U search for the lowest filling of the orbitals (60 atoms, 4 k-points, spin-polarised, light settings): 2.7 min on 16 vCPUs (AMD EPYC).", "PBEsol+U relaxation (60 atoms, 12 k-points, spin-polarised, 6 steps): 45 s on 16 vCPUs (AMD EPYC).", "PBEsol+U single point with band energies, 2 runs (60 atoms, 48 k-points, spin-polarised): 50 s (bands at 14 k-points) and 98 s (bands at 40 k-points) on 16 vCPUs (AMD EPYC).", "PBEsol+U DFPT permittivity and Born charges with their ground state (60 atoms, 24 k-points, further k-points of its own for the field's response, spin-polarised): 6.3 min on 16 vCPUs (AMD EPYC).", "phonopy, phonon spectrum and thermal properties from given force constants (30 atoms): 9 s on 4 vCPUs (AMD EPYC).", "phonopy, phonon density of states from given force constants (30 atoms): 3 s on 4 vCPUs (AMD EPYC).", "phonopy, phonon dispersion from given force constants (30 atoms): 2 s on 4 vCPUs (AMD EPYC).", "Together these used 103 vCPU-hours."]}}